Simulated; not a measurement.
{"formula": "MnGaRuO6", "space_group": "P4_2nm", "property": "magnetocrystalline anisotropy and orbital moments", "method": {"name": "r²SCAN with spin–orbit coupling, by second variation with a local stand-in for r²SCAN's exchange–correlation kernel in the spins' response", "program": "dft", "known_error": "On 20 ferromagnetic metals in our tests, given their measured structures and orders, it had the measured easy direction for 15 and the anisotropy constant within a factor of two for 10, but another order can reverse its sign."}, "notes": ["The finest k-mesh has 1,728 points, with 106 empty bands and a smearing of 0.1 eV.", "An element's sites are numbered as they come in the structure.", "The remaining notes are on the crystal's structure and ground state.", "r²SCAN+U can choose the wrong magnetic order, or give one to a crystal that really has none."], "caution": "The crystal's structure or ground state is in some doubt; see the notes after the results.", "structure": {"cell": {"a": 4.499, "c": 8.863}, "sites": [["Mn", "2a", 0, 0, 0], ["Ga", "2a", 0, 0, 0.3307], ["Ru", "2a", 0, 0, 0.664], ["O", "4c", 0.1902, 0.1902, 0.8351], ["O", "4c", 0.1928, 0.1928, 0.1614], ["O", "4c", 0.2003, 0.2003, 0.5001]], "relaxed_in": "r²SCAN+U (U = 1.7 eV on Mn)", "starting_structure": "a calculated one from the Alexandria database"}, "values": {"anisotropy_constant_MJ_per_m3": null}, "ground_state": {"method": "r²SCAN+U", "program": "dft", "energy_above_hull_meV_per_atom": 9, "magnetic_order": "ferrimagnetic"}, "notes_on_the_results": {"notes": ["None of the figures below is given as a value, since it is an oxide or a halide that comes out as a metal, which is often false and then spoils the anisotropy.", "Spin–orbit coupling is added to the collinear state by second variation. In r²SCAN the spin moments within atomic spheres are Mn 2.42, Ru −1.49, O1 −0.12, O2 −0.06, O3 −0.14 μB. This calculation leaves out the U, so its moments and gap differ from the ground state's. The magnetic atoms are taken to be those of Mn and Ru.", "The spins come out lying in the plane at right angles to c. Along c they cost 1.28 meV per magnetic atom more, so K = −4.59 MJ/m³, to within about 0.11 from the k-points and their smearing.", "Orbital moments within atomic spheres, in second variation, with the spins along c and then along a, and positive where parallel to the atom's spin: Mn −0.016 and −0.016; Ru −0.018 and −0.019; O1 0.001 and 0.003; O2 0.005 and 0.000; O3 0.001 and 0.003 μB.", "In the calculated order, spins are opposed in all of the Mn–Ru pairs at 2.98 Å and in all at 3.50 Å. The real crystal's pattern can be another.", "The remaining notes are on the crystal's structure and ground state.", "The crystal comes out as a metal with its U, which suits insulators: a U favours moments, and an order of charges or orbitals that would open a gap can be missed.", "The ground state leaves out spin–orbit coupling, which is strong on Ru, and can change or remove the moments, and with them the order and any gap."]}, "run_times": {"this_property": ["r²SCAN single point with force-theorem magnetic anisotropy, 2 runs (18 atoms, 216 k-points, spin-polarised): 58 s and 2.7 min (1,728-point k-mesh for the non-self-consistent bands) on 16 vCPUs (AMD EPYC).", "pymatgen, Ewald sums of magnetic dipoles: 1 s on 4 vCPUs (AMD EPYC).", "Together these used 59 vCPU-minutes."]}}